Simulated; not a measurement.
{"property": "formation energy and charge levels of a defect in a 2D semiconductor or insulator", "host": "monolayer WSe₂ (2H)", "formula": "WSe2", "defect": "Mn on a site of W beside an adatom of H", "symbol": "Mn_W–H_ad", "series": ["Atoms on a site of W, beside an adatom of H, in monolayer WSe₂, with what is put in changing", "Monolayers with Mn on the site of a cation beside H as an adatom, with the host changing"], "method": "Plane-wave PAW DFT in our DFT code, on a free-standing monolayer that repeats only in its plane, with no symmetry and no vibrations. r²SCAN+rVV10 made 138 rough relaxations in a cell of 48 sites at one k-point, from different sites, remade bonds, random moves and net spins, and from the lowest neutral shapes among 120 relaxations in the learned potential PET-MAD and in another. r²SCAN+rVV10 relaxed the lowest few at each charge in the main cell of 108 sites at Γ, and HSE06, which has no dispersion here, relaxed the lowest few of those, and each charge's shape at the next. r²SCAN+rVV10 also tried HSE06's lowest. rev-vdW-DF2 relaxed only r²SCAN+rVV10's lowest, or failing that HSE06's. Each of these three functionals has its own lattice, which is held. Forces were brought under 0.025 eV/Å. The charges from −2 to +2 were tried. The screened hybrid is a single point on HSE06's structure. It is r²SCAN with a share of exact exchange that follows the sheet's calculated screening, from 6% at short range to 100% at long range. Spin–orbit coupling is only in the values that name it, which are single points with any moment along the normal. Each listed charge's lowest state in the main cell was tested by our DFT code's search for lower electronic states. A charged cell is corrected to a lone defect by our own form of the dielectric-slab correction (after Komsa and others, Phys. Rev. X 4, 031044), with r²SCAN+rVV10's static polarisabilities and the far atoms' potentials.", "lab_check_and_known_error": "This kind missed its lab check for levels, sites and ionisation energies, and passed it for the type of doping. The levels were measured by tunnelling in Mo and W dichalcogenides on substrates, while these sheets are free, and are themselves uncertain by 0.1 to 0.35 eV. With spin–orbit shifts added, HSE06's one-electron levels missed 21 measured depths by 0.30 eV on average (14% of the gap, against a mark of 10%), mostly by being shallower, and ordered 87% of clearly different pairs rightly. Its charge transition levels missed 12 by 0.29 eV (15%), the screened hybrid's by 0.27 (14%), and both ordered only 55% rightly. HSE06 had the measured type of doping in 24 of 26 cases, and the site, shape or spin in 10 of 14, some of them measured on thicker crystals, and two hosts' ionisation energies missed by 3% on average. Before doubtful measurements were set aside those were 25 of 29, 10 of 15 and, for three hosts, 6%. No formation energy was checked against a measurement. In r²SCAN+rVV10, and mostly in Mo and W dichalcogenides, a cell about twice as large moved formation energies and levels by 0.02 eV on average (under 1% of the mean energy or gap), though a shallow carrier's can move by 0.2. In that functional VASP repeated 49 formation energies to 0.02 eV on average (0.7% of their mean size), and 99 levels to under 0.01 eV (0.3% of the gap). In 59 cases from across this kind, a search with three times the starts found an HSE06 state that was over 0.1 eV lower (4% of a typical gap) at 10 of 195 charges, by up to 0.85 eV, though at none in a Mo or W dichalcogenide.", "definitions": "A defect counts as named while its guests stay near their sites and no other atom leaves its own by most of a bond. Other defects of the same atoms, such as swaps, weren't searched in full. Charge transition levels are thermodynamic, between the lowest shapes and spins found at each charge, and include the weakly screened energy of charging a sheet in vacuum. Of the band gaps, only the screened hybrid's and G₀W₀'s have that energy too, so a level just beyond another method's edge (a negative depth) can be inside a free sheet's gap. The screened hybrid's depths can be a few tenths of an eV too large, as its gap is mostly wider than G₀W₀'s and lacks spin–orbit coupling. A substrate or a dielectric would narrow the gap, and make donors and acceptors shallower. A carrier spreads over the cell if its mean weight on the outer half of the atoms is over 60% of that on all. A charge that is only such a carrier isn't counted, and a method that doesn't hold a charge has no value for its levels. A defect that is positive at mid-gap acts as a donor, and one that is negative as an acceptor, while a neutral one may still be a deep trap. There two charges are given where a level lies within 0.1 eV, and a neutral defect's spread carrier counts as given up. The screening length is 2π times the in-plane polarisability. One-electron levels are Kohn–Sham eigenvalues above that method's valence band, aligned by the far atoms with no charge correction. They're among the ten bands on either side of the last filled one, less those that spread over the cell. Without spin or spin–orbit coupling each holds two electrons. HSE06's solid reservoirs have r²SCAN+rVV10's cells, which are scaled to its own minimum unless they hold layers, chains or molecules. In a limit that is rich in one of the host's elements, the monolayer sets the other's, and no further compound is considered. A method in which the monolayer is unstable against its elements has no such limits. Heights count from the bent sheet, and nearest atoms are in Å from the defect's middle, with z along the normal. Moments are Hirshfeld's. A small v is a vacancy.", "notes": ["The functionals differ over magnetic metals, and HSE06 suits them least, so formation energies from metallic Mn are less sure, though the levels don't rest on that. In HSE06, r²SCAN+rVV10 and rev-vdW-DF2 that metal has 4.0, 2.8 and 0.5 μB, and a cohesion of 2.3, 3.3 and 4.0 eV an atom.", "In HSE06 and r²SCAN+rVV10 neutral Mn_W–H_ad is metastable, since the same atoms are lower as another defect, which is described at the end. No barrier between them was calculated, and no other neutral value is of that form.", "Mn_W–H_ad(+1) has opposed moments in HSE06, which favours them, so it may be a broken-symmetry stand-in for the true spin state. Its largest moment is 3.4 μB there, and 2.9 in r²SCAN+rVV10.", "Mn_W–H_ad(+1) ended with other moments in rev-vdW-DF2 than it started with.", "Mn_W–H_ad(0) has opposed moments in HSE06, which favours them, so it may be a broken-symmetry stand-in for the true spin state. Its largest moment is 3.4 μB there, and 2.9 in r²SCAN+rVV10.", "At the charge +2, HSE06 didn't hold a further hole at the defect."], "host_values": {"lattice_constants_Å": {"HSE06": [3.287], "r²SCAN+rVV10": [3.299], "rev-vdW-DF2": [3.304]}, "bonds_in_HSE06_Å": {"W–Se": [2.52]}, "band_gap_eV": {"HSE06": 2.08, "screened hybrid": 2.58, "r²SCAN+rVV10": 1.7, "rev-vdW-DF2": 1.6, "r²SCAN+rVV10 with spin–orbit coupling": 1.41, "G₀W₀ from r²SCAN, on HSE06's structure": 2.35}, "valence_band_from_the_vacuum_eV": {"HSE06": -5.47, "screened hybrid": -5.77, "r²SCAN+rVV10": -5.34, "rev-vdW-DF2": -5.31, "r²SCAN+rVV10 with spin–orbit coupling": -5.09}, "static_screening_length_in_r²SCAN+rVV10_Å": 44.1, "formation_energy_eV_per_formula_unit": {"HSE06": -1.94, "r²SCAN+rVV10": -1.62, "rev-vdW-DF2": -1.48}}, "formation_energy_when_neutral_eV": {"caution": "Some of these results are doubtful; see the notes after them.", "from α-Mn, H₂ gas and bcc W": {"HSE06": 2.39, "r²SCAN+rVV10": 1.89, "rev-vdW-DF2": 2.24}, "on the two limits": "They are lower bounds, since a guest's own compounds with the host's elements may form first, which can raise them by several eV.", "W-rich, with Mn from α-Mn and H from H₂ gas": {"HSE06": 2.39, "r²SCAN+rVV10": 1.89, "rev-vdW-DF2": 2.24}, "Se-rich, with Mn from α-Mn and H from H₂ gas": {"HSE06": 0.44, "r²SCAN+rVV10": 0.27, "rev-vdW-DF2": 0.76}, "notes_on_the_results": {"caution": ["At the charge 0 the same atoms were 0.4 eV lower as another defect, in HSE06, which isn't counted."]}}, "energy_to_part_it_into_its_two_neutral_defects_eV": {"HSE06": 1.65, "r²SCAN+rVV10": 1.44, "rev-vdW-DF2": 1.03}, "charge_with_the_Fermi_level_at_mid_gap": {"HSE06": "0", "screened hybrid": "0", "r²SCAN+rVV10": "0", "rev-vdW-DF2": "0"}, "charges_stable_within_the_gap": {"HSE06": [1, 0, -1], "screened hybrid": [1, 0, -1]}, "charge_transition_levels": [{"transition": "(+1/0)", "caution": "Some of these results are doubtful; see the notes after them.", "from_the_vacuum_eV": {"HSE06": -5.03, "screened hybrid": -5.05, "r²SCAN+rVV10": -5.05, "rev-vdW-DF2": -5.01, "r²SCAN+rVV10 with spin–orbit coupling": -5.03}, "above_the_valence_band_eV": {"HSE06": 0.44, "screened hybrid": 0.72, "r²SCAN+rVV10": 0.29, "rev-vdW-DF2": 0.31, "r²SCAN+rVV10 with spin–orbit coupling": 0.06}, "below_the_conduction_band_eV": {"HSE06": 1.63, "screened hybrid": 1.86, "r²SCAN+rVV10": 1.41, "rev-vdW-DF2": 1.29, "r²SCAN+rVV10 with spin–orbit coupling": 1.36}, "notes_on_the_results": {"caution": ["At the charge +1 the same atoms were 0.4 eV lower as another defect, in r²SCAN+rVV10's rough search, which isn't counted. At the charge 0 the same atoms were 0.4 eV lower as another defect, in HSE06, which isn't counted."]}}, {"transition": "(0/-1)", "caution": "Some of these results are doubtful; see the notes after them.", "from_the_vacuum_eV": {"HSE06": -4.17, "screened hybrid": -4.19, "r²SCAN+rVV10": -4.19, "rev-vdW-DF2": -4.13, "r²SCAN+rVV10 with spin–orbit coupling": -4.18}, "above_the_valence_band_eV": {"HSE06": 1.3, "screened hybrid": 1.58, "r²SCAN+rVV10": 1.15, "rev-vdW-DF2": 1.18, "r²SCAN+rVV10 with spin–orbit coupling": 0.91}, "below_the_conduction_band_eV": {"HSE06": 0.77, "screened hybrid": 1.0, "r²SCAN+rVV10": 0.55, "rev-vdW-DF2": 0.42, "r²SCAN+rVV10 with spin–orbit coupling": 0.5}, "notes_on_the_results": {"caution": ["At the charge 0 the same atoms were 0.4 eV lower as another defect, in HSE06, which isn't counted. At the charge -1 the same atoms were 0.3 eV lower as another defect, in r²SCAN+rVV10's rough search, which isn't counted."]}}, {"transition": "(-1/-2)", "caution": "Some of these results are doubtful; see the notes after them.", "from_the_vacuum_eV": {"HSE06": -3.1, "screened hybrid": -3.03, "r²SCAN+rVV10": -2.99, "rev-vdW-DF2": -2.9, "r²SCAN+rVV10 with spin–orbit coupling": -2.99}, "above_the_valence_band_eV": {"HSE06": 2.38, "screened hybrid": 2.74, "r²SCAN+rVV10": 2.35, "rev-vdW-DF2": 2.41, "r²SCAN+rVV10 with spin–orbit coupling": 2.1}, "below_the_conduction_band_eV": {"HSE06": -0.3, "screened hybrid": -0.16, "r²SCAN+rVV10": -0.65, "rev-vdW-DF2": -0.82, "r²SCAN+rVV10 with spin–orbit coupling": -0.69}, "notes_on_the_results": {"caution": ["At the charge -1 the same atoms were 0.3 eV lower as another defect, in r²SCAN+rVV10's rough search, which isn't counted. At the charge -2 the same atoms were 0.4 eV lower as another defect, in r²SCAN+rVV10's rough search, which isn't counted."]}}], "agreement_of_the_methods": "HSE06, r²SCAN+rVV10 and rev-vdW-DF2 agree on the sign of the formation energy from the elements, and span 0.50 eV, or 21% of the largest. HSE06, screened hybrid, r²SCAN+rVV10 and rev-vdW-DF2 agree on its charge at mid-gap. From the vacuum, the 4 functionals' (+1/0) levels span 0.04 eV, or 2% of HSE06's gap. From the vacuum, the 4 functionals' (0/-1) levels span 0.06 eV, or 3% of HSE06's gap. From the vacuum, the 4 functionals' (-1/-2) levels span 0.20 eV, or 10% of HSE06's gap.", "states": [{"charge": 1, "method": "HSE06", "net_spin_μB": 1, "structure": "One Mn lies 0.14 Å along the normal and 0.31 Å sideways from a site of W, with 6 Se at 2.42 (×2), 2.45 (×2), 2.51 and 3.03 Å and 4 W at 3.09 (×2) and 3.35 (×2) Å. One H lies 1.18 Å beyond the sheet's outer plane of atoms, leaning from its nearest atom, with 1 Se at 1.48 Å. The Mn and the H are 4.51 Å apart.", "largest_moments_μB": ["Mn 3.42", "W -0.31", "W -0.31", "W -0.27", "W -0.27", "W -0.24", "W -0.24"], "Bader_charges_e": ["Mn +0.98", "H -0.06"], "one_electron_levels_in_the_gap_eV": {"HSE06": ["1.02: up, empty, 60% on W, 35% on Se", "1.15: up, empty, 57% on W, 37% on Se, 6% on Mn", "1.26: up, empty, 54% on W, 36% on Se, 10% on Mn", "1.44: up, empty, 65% on Se, 27% on Mn, 9% on W", "1.84 (×2): down, empty, 61% on W, 29% on Se, 8% on Mn"], "r²SCAN+rVV10 with spin–orbit coupling": ["0.44: empty", "0.56: empty", "0.80: empty", "1.01: empty", "1.07: empty", "1.22: empty"]}, "charge_correction_eV": 0.76, "nearest_atoms": ["Mn 1.45 0.84 -0.12", "H -1.45 -0.84 2.90", "Se -0.56 -0.32 1.83", "Se -0.42 -0.24 -1.41", "Se 1.19 2.65 -1.70", "Se 2.89 -0.29 -1.70", "Se 1.20 2.58 1.59", "Se 2.83 -0.25 1.59", "Se -2.16 -3.18 1.74", "Se -3.84 -0.28 1.74", "W 4.53 0.67 -0.04", "W 2.85 3.59 -0.04", "W -0.52 -2.25 0.10", "W -2.20 0.68 0.10", "W -0.48 3.57 0.00", "W 2.85 -2.20 0.00", "Se -2.11 2.62 1.70", "Se 1.21 -3.13 1.70", "Se 4.49 2.59 -1.69", "Se 4.47 2.58 1.61", "W -3.76 -2.17 0.05"], "next_states_found": [{"higher_by_eV": {"HSE06": 0.18}, "net_spin_μB": 1, "structure": "One Mn lies 0.13 Å along the normal and 0.29 Å sideways from a site of W, with 5 Se at 2.42 (×2), 2.47 (×2) and 2.50 Å and 4 W at 3.11 (×2) and 3.35 (×2) Å. From it, that site's other neighbours are 1 Se at 3.31 Å. One H lies 1.85 Å along the normal and 0.80 Å sideways from a site of W, with 1 Se at 1.48 Å. The Mn and the H are 2.27 Å apart. Its moments are opposed (a broken-symmetry state), so this isn't a true gap between multiplets."}, {"higher_by_eV": {"HSE06": 0.27}, "net_spin_μB": 3, "structure": "One Mn lies 0.16 Å along the normal and 0.42 Å sideways from a site of W, with 5 Se at 2.39, 2.42, 2.44, 2.47 and 2.53 Å and 4 W at 2.98, 3.07, 3.26 and 3.51 Å. From it, that site's other neighbours are 1 Se at 3.12 Å. One H lies 1.20 Å beyond the sheet's outer plane of atoms, leaning from its nearest atom, with 1 Se at 1.48 Å. The Mn and the H are 4.57 Å apart."}]}, {"charge": 0, "method": "HSE06", "net_spin_μB": 2, "structure": "One Mn lies 0.14 Å along the normal and 0.36 Å sideways from a site of W, with 6 Se at 2.42 (×3), 2.45, 2.52 and 3.03 Å and 4 W at 3.03, 3.08, 3.29 and 3.44 Å. One H lies 1.16 Å beyond the sheet's outer plane of atoms, leaning from its nearest atom, with 1 Se at 1.48 Å. The Mn and the H are 4.51 Å apart.", "largest_moments_μB": ["Mn 3.42", "W -0.28", "W -0.24", "W -0.24", "W -0.23", "Se -0.10", "Se -0.10"], "Bader_charges_e": ["Mn +1.00", "H -0.08"], "one_electron_levels_in_the_gap_eV": {"HSE06": ["0.51: up, filled, 60% on W, 36% on Se", "1.22: up, empty, 59% on W, 35% on Se, 6% on Mn", "1.44: up, empty, 49% on W, 40% on Se, 11% on Mn", "1.63: up, empty, 63% on Se, 28% on Mn, 9% on W", "0.25: down, filled, 63% on W, 31% on Se, 5% on Mn", "1.91: down, empty, 68% on W, 26% on Se, 5% on Mn"], "r²SCAN+rVV10 with spin–orbit coupling": ["0.09: filled", "0.32: filled", "0.64: empty", "0.98: empty", "1.19: empty", "1.26: empty"]}, "nearest_atoms": ["Mn 1.43 0.88 -0.13", "H -1.43 -0.88 2.88", "Se -0.54 -0.39 1.80", "Se -0.40 -0.29 -1.40", "Se 1.17 2.67 -1.73", "Se 2.83 -0.35 -1.68", "Se 2.76 -0.28 1.57", "Se 1.18 2.58 1.59", "Se -2.17 -3.23 1.73", "Se -3.83 -0.33 1.73", "W 2.81 3.58 -0.05", "W 4.50 0.60 -0.04", "W -2.19 0.62 0.08", "W -0.48 -2.33 0.10", "W -0.50 3.54 -0.01", "W 2.77 -2.29 0.01", "Se -2.11 2.56 1.69", "Se 1.19 -3.23 1.73", "Se 4.45 2.54 -1.69", "Se 4.43 2.53 1.60"], "next_states_found": [{"higher_by_eV": {"HSE06": 0.2}, "net_spin_μB": 2, "structure": "One Mn lies 0.13 Å along the normal and 0.35 Å sideways from a site of W, with 5 Se at 2.42 (×2), 2.45, 2.47 and 2.51 Å and 4 W at 3.05, 3.09, 3.29 and 3.44 Å. From it, that site's other neighbours are 1 Se at 3.31 Å. One H lies 1.82 Å along the normal and 0.75 Å sideways from a site of W, with 1 Se at 1.49 Å. The Mn and the H are 2.26 Å apart. Its moments are opposed (a broken-symmetry state), so this isn't a true gap between multiplets."}, {"higher_by_eV": {"HSE06": 0.31}, "net_spin_μB": 4, "structure": "One Mn lies 0.17 Å along the normal and 0.45 Å sideways from a site of W, with 5 Se at 2.38, 2.42 (×2), 2.45 and 2.55 Å and 4 W at 2.96, 3.01, 3.36 and 3.47 Å. From it, that site's other neighbours are 1 Se at 3.11 Å. One H lies 1.18 Å beyond the sheet's outer plane of atoms, leaning from its nearest atom, with 1 Se at 1.48 Å. The Mn and the H are 4.58 Å apart."}]}, {"charge": -1, "method": "HSE06", "net_spin_μB": 3, "structure": "One Mn lies 0.15 Å along the normal and 0.41 Å sideways from a site of W, with 6 Se at 2.40 (×2), 2.43 (×2), 2.52 and 3.03 Å and 4 W at 3.02 (×2) and 3.40 (×2) Å. One H lies 1.15 Å beyond the sheet's outer plane of atoms, leaning from its nearest atom, with 1 Se at 1.49 Å. The Mn and the H are 4.52 Å apart.", "largest_moments_μB": ["Mn 3.44", "W -0.20", "W -0.20", "W 0.11", "W 0.11", "Se -0.06", "Se -0.06"], "Bader_charges_e": ["Mn +1.02", "H -0.10"], "one_electron_levels_in_the_gap_eV": {"HSE06": ["0.58: up, filled, 60% on W, 36% on Se", "0.76: up, filled, 57% on W, 37% on Se, 6% on Mn", "1.59: up, empty, 48% on W, 41% on Se, 11% on Mn", "1.87: up, empty, 61% on Se, 30% on Mn, 9% on W", "0.38 (×2): down, filled, 60% on W, 32% on Se, 6% on Mn"], "r²SCAN+rVV10 with spin–orbit coupling": ["0.12: filled", "0.23: filled", "0.39: filled", "0.55: filled", "1.13: empty", "1.39: empty"]}, "charge_correction_eV": 0.73, "nearest_atoms": ["Mn 1.46 0.84 -0.15", "H -1.46 -0.84 2.86", "Se -0.58 -0.33 1.77", "Se -0.44 -0.25 -1.41", "Se 1.09 2.63 -1.71", "Se 2.82 -0.37 -1.71", "Se 1.11 2.53 1.57", "Se 2.75 -0.30 1.57", "Se -2.21 -3.21 1.73", "Se -3.88 -0.31 1.73", "W 4.46 0.59 -0.05", "W 2.74 3.57 -0.05", "W -0.54 -2.30 0.09", "W -2.27 0.68 0.09", "W -0.62 3.53 0.00", "W 2.74 -2.30 0.00", "Se -2.21 2.59 1.71", "Se 1.14 -3.20 1.71", "Se 4.38 2.53 -1.69", "Se 4.37 2.52 1.58"], "next_states_found": [{"higher_by_eV": {"HSE06": 0.19}, "net_spin_μB": 3, "structure": "One Mn lies 0.14 Å along the normal and 0.39 Å sideways from a site of W, with 5 Se at 2.40 (×2), 2.46 (×2) and 2.51 Å and 4 W at 3.04 (×2) and 3.39 (×2) Å. From it, that site's other neighbours are 1 Se at 3.30 Å. One H lies 1.78 Å along the normal and 0.70 Å sideways from a site of W, with 1 Se at 1.49 Å. The Mn and the H are 2.23 Å apart."}, {"higher_by_eV": {"HSE06": 0.42}, "net_spin_μB": 5, "structure": "One Mn lies 0.14 Å along the normal and 0.45 Å sideways from a site of W, with 6 Se at 2.39, 2.41, 2.44 (×2), 2.61 and 3.09 Å and 4 W at 2.96, 3.03, 3.34 and 3.48 Å. One H lies 1.18 Å beyond the sheet's outer plane of atoms, leaning from its nearest atom, with 1 Se at 1.48 Å. The Mn and the H are 4.56 Å apart."}]}, {"charge": -2, "method": "HSE06", "net_spin_μB": 4, "structure": "One Mn lies 0.12 Å along the normal and 0.37 Å sideways from a site of W, with 6 Se at 2.42 (×4), 2.61 and 2.98 Å and 4 W at 3.07 (×2) and 3.38 (×2) Å. One H lies 1.13 Å beyond the sheet's outer plane of atoms, leaning from its nearest atom, with 1 Se at 1.49 Å. The Mn and the H are 4.44 Å apart.", "largest_moments_μB": ["Mn 3.66", "W 0.12", "W 0.12", "Se 0.06"], "Bader_charges_e": ["Mn +1.08", "H -0.11"], "one_electron_levels_in_the_gap_eV": {"HSE06": ["0.78: up, filled, 59% on W, 37% on Se", "0.89: up, filled, 59% on W, 35% on Se, 6% on Mn", "1.11: up, filled, 46% on W, 43% on Se, 10% on Mn", "2.05: up, empty, 60% on Se, 30% on Mn, 10% on W", "0.23: down, filled, 61% on W, 29% on Se, 10% on Mn", "0.59 (×2): down, filled, 58% on W, 35% on Se, 6% on Mn"], "r²SCAN+rVV10 with spin–orbit coupling": ["0.34: filled", "0.42: filled", "0.57: filled", "0.70: filled", "1.02: filled"]}, "charge_correction_eV": 2.96, "nearest_atoms": ["Mn 1.44 0.83 -0.12", "H -1.44 -0.83 2.83", "Se -0.58 -0.34 1.73", "Se -0.50 -0.29 -1.46", "Se 1.12 2.64 -1.71", "Se 2.84 -0.35 -1.71", "Se 1.14 2.55 1.58", "Se 2.78 -0.29 1.58", "Se -3.88 -0.32 1.72", "Se -2.22 -3.20 1.72", "W 2.81 3.57 -0.04", "W 4.50 0.65 -0.04", "W -2.28 0.66 0.07", "W -0.57 -2.30 0.07", "W -0.57 3.55 -0.01", "W 2.79 -2.27 -0.01", "Se -2.17 2.58 1.69", "Se 1.15 -3.17 1.69", "Se 4.43 2.56 -1.69", "Se 4.42 2.55 1.61"], "next_states_found": [{"higher_by_eV": {"HSE06": 0.17}, "net_spin_μB": 4, "structure": "One Mn lies 0.12 Å along the normal and 0.35 Å sideways from a site of W, with 5 Se at 2.42 (×2), 2.46 (×2) and 2.60 Å and 4 W at 3.09 (×2) and 3.38 (×2) Å. From it, that site's other neighbours are 1 Se at 3.25 Å. One H lies 1.76 Å along the normal and 0.70 Å sideways from a site of W, with 1 Se at 1.50 Å. The Mn and the H are 2.17 Å apart."}, {"higher_by_eV": {"HSE06": 0.46}, "net_spin_μB": 6, "structure": "One Mn lies 0.18 Å along the normal and 0.38 Å sideways from a site of W, with 6 Se at 2.47, 2.53, 2.56 (×2), 2.60 and 3.02 Å and 4 W at 2.99, 3.11, 3.30 and 3.54 Å. One H lies 1.16 Å beyond the sheet's outer plane of atoms, leaning from its nearest atom, with 1 Se at 1.49 Å. The Mn and the H are 4.48 Å apart."}]}], "lowest_neutral_shapes_of_the_search": [{"method": "r²SCAN+rVV10, roughly, in the small cell", "above_the_lowest_eV": 0.0, "net_spin_μB": 2, "structure": "One Mn lies 0.16 Å along the normal and 0.36 Å sideways from a site of W, with 6 Se at 2.40 (×2), 2.42, 2.45, 2.48 and 3.06 Å and 4 W at 3.01, 3.08, 3.27 and 3.46 Å. One H lies 1.16 Å beyond the sheet's outer plane of atoms, leaning from its nearest atom, with 1 Se at 1.49 Å. The Mn and the H are 4.53 Å apart."}, {"method": "r²SCAN+rVV10, roughly, in the small cell", "above_the_lowest_eV": 0.2, "net_spin_μB": 2, "structure": "One Mn lies 0.15 Å along the normal and 0.36 Å sideways from a site of W, with 5 Se at 2.40 (×2), 2.44 and 2.46 (×2) Å and 4 W at 3.02, 3.08, 3.27 and 3.46 Å. From it, that site's other neighbours are 1 Se at 3.33 Å. One H lies 1.75 Å along the normal and 0.76 Å sideways from a site of W, with 1 Se at 1.49 Å. The Mn and the H are 2.23 Å apart."}, {"method": "r²SCAN+rVV10, roughly, in the small cell", "above_the_lowest_eV": 0.68, "net_spin_μB": 0, "structure": "One Mn lies 0.18 Å along the normal and 0.16 Å sideways from a site of W, with 6 Se at 2.37 (×2), 2.38, 2.42 (×2) and 2.99 Å and 6 W at 3.17 (×2), 3.30 (×2) and 3.45 (×2) Å. One H lies 1.14 Å beyond the sheet's outer plane of atoms, leaning from its nearest atom, with 1 Se at 1.51 Å. The Mn and the H are 4.50 Å apart."}, {"method": "r²SCAN+rVV10, roughly, in the small cell", "above_the_lowest_eV": 0.86, "net_spin_μB": 6, "structure": "One Mn lies 0.19 Å along the normal and 0.52 Å sideways from a site of W, with 5 Se at 2.40 (×2), 2.42 (×2) and 2.58 Å and 4 W at 2.92 (×2) and 3.44 (×2) Å. From it, that site's other neighbours are 1 Se at 3.24 Å. One H lies 1.22 Å beyond the sheet's outer plane of atoms, leaning from its nearest atom, with 1 Se at 1.49 Å. The Mn and the H are 4.70 Å apart."}], "the_same_neutral_atoms_as_another_defect": {"lower_by_eV": {"HSE06": 0.38, "r²SCAN+rVV10": 0.36}, "method": "HSE06", "net_spin_μB": 2, "structure": "One Mn lies 0.26 Å sideways from a site of W, with 6 Se at 2.43 (×2), 2.51 (×2) and 2.73 (×2) Å and 6 W at 3.12, 3.21, 3.24, 3.46 (×2) and 3.60 Å. One H lies in the sheet's middle plane, bridging two atoms, with 2 W at 1.84 Å. The Mn and the H are 2.25 Å apart."}, "run_times": ["r²SCAN+rVV10 single point in our DFT code (48 atoms): 18 s on 4 vCPUs (AMD EPYC).", "r²SCAN+rVV10 rough relaxations of the search, up to eight in turn, in our DFT code, 22 runs (49 atoms): 95 to 2,533 s each on 4 vCPUs (AMD EPYC, Intel Xeon).", "relaxations with a learned potential, and not DFT (49 atoms): 5 s on one shared H100.", "relaxations with the learned potential PET-MAD, and not DFT (49 atoms): 150 s on 16 vCPUs (AMD EPYC).", "r²SCAN+rVV10 single point in our DFT code, 6 runs (108 to 109 atoms): 47 to 338 s each on 16 vCPUs (AMD EPYC, Intel Xeon).", "r²SCAN+rVV10 relaxation in our DFT code, 26 runs (109 atoms): 140 to 626 s each on 16 vCPUs (AMD EPYC, AMD EPYC 9755, Intel Xeon, Intel Xeon 6975P-C).", "HSE06 single point in our DFT code (108 atoms): 17 s on one H200.", "HSE06 relaxation in our DFT code, 18 runs (109 atoms): 567 to 2,656 s each on 16 vCPUs (AMD EPYC, Intel Xeon).", "HSE06 relaxation in our DFT code, 3 runs (109 atoms): 20 to 30 s each on one H100.", "r²SCAN+rVV10 search for a lower electronic state in our DFT code, 5 runs (109 atoms): 431 to 1,508 s each on 16 vCPUs (AMD EPYC 9R45, Intel Xeon).", "HSE06 search for a lower electronic state in our DFT code, 5 runs (109 atoms): 61 to 96 s each on one H100.", "screened hybrid single point in our DFT code (108 atoms): 36 s on one H200.", "screened hybrid single point with a search for a lower electronic state in our DFT code, 4 runs (109 atoms): 120 to 156 s each on one H100.", "rev-vdW-DF2 single point in our DFT code (108 atoms): 42 s on 16 vCPUs (AMD EPYC).", "rev-vdW-DF2 relaxation with a search for a lower electronic state in our DFT code, 4 runs (109 atoms): 269 to 753 s each on 16 vCPUs (AMD EPYC, Intel Xeon).", "r²SCAN+rVV10 spin–orbit single point in our DFT code (108 atoms): 15 s on one H200.", "r²SCAN+rVV10 spin–orbit single point with a search for a lower electronic state in our DFT code, 4 runs (109 atoms): 48 to 67 s each on one H100."]}